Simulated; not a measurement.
{"formula": "MgS", "space_group": "Fm-3m", "property": "self-trapping of a carrier as a small polaron", "of": {"carrier": "electron"}, "method": {"name": "r²SCAN supercell at one k-point, searched from several distortions in PBEsol, with the carrier's self-interaction avoided by taking its energy from an orbital of the distorted, neutral cell and its forces from a run with a twentieth of it", "program": "VASP 6.6.1, with our DFT code for the permittivities", "known_error": "In 34 cases in oxides and halides, of which only three were free holes, it agreed with measurement on whether a carrier traps itself."}, "notes": ["A starting distortion around a single atom was calculated for Mg, and for no other element.", "The remaining notes are on the crystal's structure and ground state.", "The gap in r²SCAN is typically 20 to 30% too narrow, by our tests."], "caution": "The crystal's structure or ground state is in some doubt; see the notes after the results.", "values": {"trapping_energy_eV": 0.0}, "structure": {"cell": {"a": 5.204}, "sites": [["Mg", "4a", 0, 0, 0], ["S", "4b", 0.5, 0.5, 0.5]], "relaxed_in": "r²SCAN", "starting_structure": "a measured one from the Crystallography Open Database"}, "ground_state": {"method": "r²SCAN", "program": "our DFT code", "energy_above_hull_meV_per_atom": 0, "magnetic_order": "none"}, "notes_on_the_results": {"notes": ["The supercell has 54 atoms, and its images lie 11.0 Å apart. In that cell, at one mean-value k-point, away from Γ, VASP relaxed two starting distortions with PBEsol, in which none bound the electron, and then the likeliest of them with r²SCAN. In r²SCAN, at that k-point, the undistorted cell's lowest empty orbital is 84% on Mg and 16% on S, counting only what lies within spheres about the atoms, which would miss much of it if it is s-like.", "No self-trapped electron was found. From the likeliest starting structure it spread too far to count as localised in both functionals, even when the forces that it exerts on the atoms were artificially increased. So the trapping energy is given as 0. A large polaron, wider than the cell, isn't ruled out.", "The remaining notes are on the crystal's structure and ground state.", "Learned potentials relaxed some other structures of this formula and put them higher, and DFT didn't calculate them, so one may still be lower."]}, "run_times": {"this_property": ["Our DFT code, r²SCAN single point (2 atoms, 6×6×6 k-mesh): 3 s on 4 vCPUs (Intel Xeon).", "Our DFT code, r²SCAN DFPT Γ-point phonons, permittivity and Born charges with their ground state (2 atoms, 6×6×6 k-mesh, 6×6×6 k-mesh for the density and further k-points of its own for the field's response): 13 s on 4 vCPUs (Intel Xeon).", "pydefect, finite-size charge corrections: 2 s on 4 vCPUs (AMD EPYC)."]}}